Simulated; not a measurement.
{"formula": "NaUI4", "space_group": "C2/m", "property": "one free layer's structure and bands, and the energy to peel it off the crystal", "method": {"name": "r²SCAN+rVV10, with HSE06 for the gap that is marked so", "program": "dft", "known_error": "Layers with moments or a Hubbard U are all but untested against measurement, and in our tests of r²SCAN+rVV10 on others its exfoliation energies lay within the wide scatter of measurements for three crystals and 35% under the one measurement for a fourth, the gaps of 11 monolayers were on average a fifth narrower than tunnelling spectra give on a substrate (which itself narrows them), and the ionisation energies of three dichalcogenides were within 0.15 eV of the usual values on a substrate, so that with the narrow gaps their affinities came out 0.4 to 0.6 eV too large, while wide-gap BN's ionisation energy was 1.5 eV too small. Those tests were all without HSE06."}, "notes": ["X lies along the layer's a, and Y along its b.", "The f electrons may fill other orbitals in each run in HSE06 or with spin–orbit coupling, which isn't checked, so those gaps are less sure.", "The layer's other figures leave out spin–orbit coupling.", "The free layer keeps the order of spins that it has within the crystal, and no other was tried.", "The shortest contact between the crystal's layers is I–I.", "The layer was relaxed with about 14 Å of vacuum between its images, keeping its symmetry, and wasn't tested for distortions or unstable vibrations. Its cell is converged to about 0.3% by its stress, with any steps made between relaxations in fixed cells.", "The space group and the ground state are the bulk crystal's, as are the sizes of the errors in the later notes, though their warnings about the method hold for the layer too.", "The remaining notes are on the crystal's structure and ground state.", "A partly filled 5f shell has several states in r²SCAN, and a calculation can end in one that is up to 0.1 eV per atom above the lowest, with another gap and another ranking of the magnetic orders.", "The ground state's moments on uranium are the spins alone, without the orbital moments that spin–orbit coupling brings. The real moments on uranium, and their order, may be quite different, or they may vanish.", "r²SCAN puts the filled 5f levels of uranium too high and the empty ones too low, so the real gap may be much wider than r²SCAN's, as it was by 1.5 to 2 eV in our tests of three dioxides.", "With spin–orbit coupling a gap in r²SCAN+rVV10 is usually too narrow, so it needn't be nearer the real one than the gap without.", "r²SCAN+rVV10 can choose the wrong magnetic order, or give one to a crystal that really has none."], "caution": "Some of these results are doubtful; see the notes after them.", "values": {"exfoliation_energy_meV_per_Å2": 10.1, "exfoliation_energy_meV_per_atom": 59, "exfoliation_energy_from_a_better_stacking_meV_per_Å2": 10.7, "layer_band_gap_eV": 0.93, "layer_gap_is_direct": null, "layer_least_direct_gap_within_one_spin_eV": 0.95, "layer_least_direct_gap_at": "Γ", "layer_band_gap_hse06_eV": 2.02, "layer_band_gap_with_spin_orbit_eV": 0.73, "layer_ionisation_energy_eV": 4.89, "layer_electron_affinity_eV": 3.95, "layer_magnetic_order": "ferromagnetic", "layer_net_moment_μB_per_formula_unit": 3.0, "layer_thickness_between_outermost_nuclei_Å": 3.68, "layer_strain_when_freed_percent": {"least": 0.0, "greatest": 0.3}, "layer_spacing_in_the_crystal_Å": 7.02, "shortest_contact_between_layers_Å": 4.24}, "structure": {"free_layer": {"layer_group_in_its_standard_setting": "p2/m11", "cell": {"a": 4.537, "b": 7.819, "gamma": 90.0}, "columns": ["element", "x", "y", "height_Å", "moment_within_its_sphere_μB"], "atoms": [["Na", 0.0, 0.0, 0.0, 0.0], ["U", 0.5, 0.5, 0.0, 2.83], ["I", 0.0, 0.3412, -1.842, -0.02], ["I", 0.5, 0.8258, -1.745, -0.02], ["I", 0.5, 0.1742, 1.745, -0.02], ["I", 0.0, 0.6588, 1.842, -0.02]], "relaxed_in": "r²SCAN+rVV10"}, "bulk_crystal": {"cell": {"a": 14.259, "b": 4.539, "c": 7.797, "beta": 100.22}, "sites": [["Na", "2a", 0, 0, 0], ["U", "2d", 0, 0.5, 0.5], ["I", "4i", 0.1302, 0, 0.3815], ["I", "4i", 0.3749, 0, 0.1331]], "relaxed_in": "r²SCAN+rVV10", "starting_structure": "a calculated one from the Alexandria database"}}, "ground_state": {"method": "r²SCAN+rVV10", "program": "dft", "energy_above_hull_meV_per_atom": 49, "magnetic_order": "ferromagnetic", "kind_of_order_is_decided_in_this_method": false}, "notes_on_the_results": {"notes": ["Those differ slightly, which adds to the error of any difference between the runs, and can by itself fail a check.", "By an estimate from runs of rigid layers, the crystal would gain 0.6 meV/Å² by sliding its layers to another stacking.", "The layer's gap comes out indirect, with its valence top at Y and its conduction bottom at Γ, but by under 0.1 eV, too little for the method to settle.", "In HSE06, by the DFT code, at the same positions and without spin–orbit coupling, the layer's gap is 2.02 eV. That is from a start with the d or f orbitals filled another way, which ends 8 meV per atom below the usual start, with no atom moved. The crystal's gap in HSE06 is 1.84 eV.", "In the DFT code's r²SCAN+rVV10, the layer's gap is 0.73 eV with spin–orbit coupling and 0.93 eV without. The gaps alone don't show whether it has inverted the bands. The run with the coupling was started with the spins along the layer's normal.", "The free layer was relaxed, and its bands calculated, starting from the f orbitals that U fills in the crystal. No f orbital's occupation in the relaxed layer differs from the crystal's by more than 0.01 electrons, once any turn of the ion's bonds is allowed for. Such a filling can distort the layer slightly from the symmetry that is given. Some of the runs have a Hubbard U of 10⁻⁶ eV, which only makes the DFT code report those occupations.", "The remaining notes are on the crystal's structure and ground state.", "The magnetic order is undecided, since the states that were compared may fill their orbitals differently.", "The gap depends on the magnetic order: on the k-points of the final runs in r²SCAN+rVV10, an order with opposed spins at +5.6 meV per U has a gap about 0.4 eV wider than the given order's."]}, "run_times": {"this_property": ["r²SCAN+rVV10 single point, 7 runs (6 atoms, 168 k-points, spin-polarised): 21 to 58 s each on 16 vCPUs, summing to 4.7 min.", "r²SCAN+rVV10 single point, 9 runs (6 atoms, spin-polarised): from 37 s (28 k-points, cell with vacuum) to 8.4 min (168 k-points) on 16 vCPUs (Intel Xeon), summing to 26 min.", "r²SCAN+rVV10 relaxation in a fixed cell, 4 runs (6 atoms, 28 k-points, spin-polarised, cell with vacuum): from 52 s to 2.5 min (both of those: 4 steps) on 16 vCPUs (Intel Xeon), summing to 6.6 min.", "r²SCAN+rVV10 single point with band energies, 5 runs (6 atoms, spin-polarised, cell with vacuum): from 40 s (28 k-points, bands at 25 k-points) to 2.5 min (28 k-points, bands at 79 k-points) on 16 vCPUs (Intel Xeon), summing to 5.9 min.", "HSE06 single point with band energies, 2 runs (6 atoms, 18 k-points, bands at 5 k-points, spin-polarised): 6.0 to 6.6 min each on 32 vCPUs (Intel Xeon).", "HSE06 single point with band energies, 2 runs (6 atoms, 36 k-points, bands at 3 k-points, spin-polarised): 3.9 to 5.7 min each on 16 vCPUs (Intel Xeon).", "PBEsol+U single point, 2 runs (6 atoms, 6 k-points, spin-polarised, cell with vacuum): 10 to 49 s each on 16 vCPUs (Intel Xeon).", "PBEsol+U single point, 3 runs (6 atoms, 12 k-points, spin-polarised): 4 to 20 s each on 4 vCPUs (AMD EPYC), summing to 36 s.", "PBEsol+U search for the lowest filling of the orbitals (6 atoms, 6 k-points, spin-polarised, cell with vacuum, light settings): 50 s on 16 vCPUs (Intel Xeon).", "PBEsol+U search for the lowest filling of the orbitals (6 atoms, 12 k-points, spin-polarised, light settings): 33 s on 4 vCPUs (AMD EPYC).", "r²SCAN+rVV10+SOC single point with band energies, 2 runs (6 atoms, 24 k-points, cell with vacuum): 4.7 min (with a search for the band edges over many further k-points) and 7.1 min (bands at 16 k-points) on 16 vCPUs (Intel Xeon).", "Together these used 24 vCPU-hours."]}}